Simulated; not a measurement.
{"formula": "Y3Al5O12", "space_group": "Ia-3d", "property": "relaxed structure and ground state", "method": {"name": "SCAN", "program": "VASP 6.6.1", "in_general": "The crystal is relaxed with density functional theory in VASP, a plane-wave PAW code, using SCAN, a meta-GGA functional, with spin. DFT starts from a learned potential's guess (PET-MAD or PET-OMat) where that lies near the starting structure, and from the starting structure too where the guess goes far. A few collinear magnetic orders are tried wherever a moment survives, and the relaxation keeps the starting symmetry unless such an order lowers it. All this is at 0 K, for perfectly ordered crystals, without zero-point energy, spin–orbit coupling, a Hubbard U or long-range dispersion forces. VASP gives the energies, forces and stresses, and our own optimiser moves the atoms and the cell, with the stress corrected for the finite cutoff."}, "values": {"volume_Å3_per_atom": 10.77, "density_g_per_cm3": 4.58, "formation_energy_eV_per_atom": -3.624, "band_gap_eV": 5.08, "least_direct_gap_eV": 5.08, "magnetic_order": "none"}, "structure": {"cell": {"a": 11.99}, "sites": [["Y", "24c", 0.125, 0, 0.25], ["Al", "16a", 0, 0, 0], ["Al", "24d", 0.375, 0, 0.25], ["O", "96h", 0.0308, 0.0503, 0.6488]], "relaxed_in": "SCAN", "starting_structure": "a measured one from the Crystallography Open Database", "before_relaxation": {"space_group": "Ia-3d", "cell": {"a": 12}, "sites": [["Y", "24c", 0.125, 0, 0.25], ["Al", "16a", 0, 0, 0], ["Al", "24d", 0.375, 0, 0.25], ["O", "96h", 0.0303, 0.0506, 0.6488]]}}, "measured": ["Measured at an unlisted temperature: a = 12.000 Å (Dobrzycki et al., Inorganic Chemistry, 2004; COD 4312143). The relaxed volume is 0.2% smaller. In the measured cell, the relaxed fractional coordinates put every atom within 0.01 Å of its measured place."], "notes_on_the_results": {"notes": ["Relaxed Y₃Al₅O₁₂: space group Ia-3d, 80 atoms in the primitive cell, 10.77 Å³ per atom, 4.58 g/cm³", "Neighbours: Y has 8 O (4 at 2.31 and 4 at 2.44 Å). Al1 has 6 O at 1.92 Å [AlO₆ octahedron, angles 87 to 93°]. Al2 has 4 O at 1.76 Å [AlO₄ tetrahedron, angles 100 to 114°]. O has 2 Al at 1.76 and 1.92 Å (131° apart) and 2 Y at 2.31 and 2.44 Å. The shortest Y–Al distance is 3.00 Å, Al–Al 3.35 Å and Y–Y 3.67 Å.", "Formation energy: −3.624 eV per atom, from hcp Y (space group P6_3/mmc, ferromagnetic in SCAN, unlike the real metal), fcc Al (space group Fm-3m) and O₂ molecules.", "Magnetism: no moments survive from a start with parallel spins.", "Band gap (SCAN): 5.08 eV, direct, at Γ."]}, "run_times": {"this_calculation": ["The learned potential PET-MAD, first guess at the structure, which DFT may not use (80 atoms): 15 s on 4 vCPUs (AMD EPYC).", "VASP, SCAN single point (80 atoms, 2×2×2 k-mesh, spin-polarised, light settings): 41 min on 4 vCPUs (Intel Xeon).", "VASP, SCAN single point (80 atoms, 3×3×3 k-mesh): 10 min on 16 vCPUs (Intel Xeon).", "The learned potential PET-OMat, finite-difference Hessian to precondition DFT's relaxation (80 atoms): 18 s on 4 vCPUs (AMD EPYC).", "VASP, SCAN relaxation (80 atoms, 2×2×2 k-mesh, 3 steps): 25 min on 16 vCPUs (Intel Xeon).", "VASP, SCAN single point with band energies (80 atoms, 3×3×3 k-mesh, bands at 10 k-points): 33 min on 16 vCPUs (AMD EPYC).", "Together these used 21 vCPU-hours."]}}